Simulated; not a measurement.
{"formula": "C5H8N2S", "space_group": "Cmcm", "property": "refractive index and optical absorption", "method": {"name": "r²SCAN+rVV10 by independent particles, moved to HSE06's gap, without excitons, local fields, phonons or spin–orbit coupling", "program": "dft", "known_error": "In our tests on three crystals of molecules or rare-gas atoms the refractive index was 6 to 9% too high, partly because their relaxed cells are denser than the measured ones."}, "notes": ["Local fields, which are strong in a molecule or a molecular ion, would lower the index most along its bonds, and can halve the birefringence.", "The onsets rest on HSE06's gap, which is too narrow in such crystals, and leave out excitons, which lower a real edge and so take back much of that error, or reverse it. In our two tests, that gap lay 0.3 and 0.4 eV above the measured edge of absorption.", "Coordinates of k are in the reciprocal axes of the conventional cell.", "The remaining notes are on the crystal's structure and ground state.", "In a crystal of molecules, the gap in r²SCAN+rVV10 was typically 35 to 45% narrower than by G₀W₀ in our tests."], "structure": {"cell": {"a": 8.393, "b": 10.968, "c": 6.549}, "sites": [["C", "4c", 0, 0.1231, 0.25], ["C", "8g", 0.0807, 0.9277, 0.25], ["C", "8g", 0.2074, 0.5891, 0.25], ["H", "8g", 0.1323, 0.5083, 0.25], ["H", "8g", 0.1665, 0.8546, 0.25], ["H", "16h", 0.1825, 0.3564, 0.6138], ["N", "8g", 0.1289, 0.0481, 0.25], ["S", "4c", 0, 0.2767, 0.25]], "relaxed_in": "r²SCAN+rVV10", "starting_structure": "a measured one from the Crystallography Open Database"}, "values": {"refractive_index_at_long_wavelengths": 1.78, "electronic_permittivity": 3.17, "refractive_index_at_589_nm": 1.83, "refractive_index_at_589_nm_by_polarisation": {"along a": 1.84, "along b": 2.01, "along c": 1.61}, "birefringence_at_long_wavelengths": 0.347, "birefringence_at_589_nm": 0.398, "abbe_number": 24, "onset_of_direct_absorption_at_1_per_μm_eV": 4.51, "onset_above_band_gap_eV": 0.38, "onset_of_direct_absorption_at_10_per_μm_eV": 4.69, "direct_absorption_at_589_nm_per_μm": 0, "efficiency_of_an_ideal_solar_cell_0.5_μm_thick_by_direct_absorption_percent": 0.0}, "ground_state": {"method": "r²SCAN+rVV10", "program": "dft", "energy_above_hull_meV_per_atom": 170, "magnetic_order": "none"}, "notes_on_the_results": {"notes": ["Every transition is moved up by 0.76 eV, which makes the least direct gap 4.13 eV, as in HSE06. That is also its band gap.", "The transition across r²SCAN+rVV10's least direct gap, at the zone-boundary point k = (0, 1, 0), is forbidden or nearly so: its Kane energy 2|p|²/m is under 0.01 eV. The first transition at that point whose mean Kane energy is 1 eV or more lies 0.56 eV higher.", "Direct absorption that is under 1 per μm, but can still matter in a thick piece, begins at the least direct gap of 4.13 eV.", "Some polarisation reaches 1 per μm at 4.38 eV, and at 4.88 eV all of them do, a spread of 0.50 eV. By axis, it is first reached at 4.88 eV along a, 4.38 eV along b and 4.77 eV along c.", "Up to 11 eV, the mean ε₂, smoothed by 0.1 eV, has peaks of 4.6 at 5.1 eV, 3.9 at 7.8 eV, 1.9 at 8.6 eV and 3.5 at 10.7 eV.", "The remaining notes are on the crystal's structure and ground state.", "Its volume ends 7% smaller than in the measured structure from which it began. The calculation leaves out thermal and zero-point expansion."]}, "run_times": {"this_property": ["HSE06 single point with band energies (32 atoms, 3×3×3 k-mesh, bands at 5 k-points): 15 s on 16 vCPUs (AMD EPYC).", "r²SCAN+rVV10 single point with independent-particle optics (32 atoms, 72 k-points, 36-point k-mesh for the optics, 120 bands, k·p interpolation between the k-points): 18 s on 16 vCPUs (AMD EPYC).", "r²SCAN+rVV10 single point with independent-particle optics (32 atoms, 72 k-points, 1 k-point for the optics, 45 empty bands): 11 s on 16 vCPUs (AMD EPYC).", "Together these used 12 vCPU-minutes."]}}